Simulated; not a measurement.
{"formula": "LaTaO4", "space_group": "P2/c", "property": "lattice thermal conductivity", "of": {"temperature_K": 300}, "method": {"name": "the phonons' Boltzmann equation with three-phonon, four-phonon and isotope scattering, and wave-like tunnelling between branches, on forces from r²SCAN", "program": "The DFT code, phono3py 4.13 and FourPhonon 1.3, with our own scripts for the force constants", "known_error": "In our test of r²SCAN near 300 K on 44 crystals that are bonded in three dimensions, it lay typically 13% above single crystals' measured values and 50% above polycrystals', and one in ten was off by a factor of 2."}, "notes": ["The crystal is taken as perfectly ordered, and any mixing of its elements on one kind of site, as in a solid solution, would usually lower the conductivity, and greatly if their masses differ widely.", "The conductivity is a mean over directions, for the perfect lattice as it is at 0 K, whether or not that survives to this temperature.", "The force constants were fitted to the forces in 118 randomly displaced supercells, with Born charges found by perturbation theory with r²SCAN.", "The strongest bonds set the cubic forces' share, which says little of a loosely held atom.", "The carriers' medians are weighted by the heat that each mode carries, and that of the free path needn't be the product of the other two. These medians follow whichever modes still carry the heat, so more scattering can raise them.", "Branches are counted from the lowest at each wavevector.", "The phonons' mesh has 729 wavevectors, and a listed mode's share of the heat is that of all its equivalent wavevectors together. The modes nearest Γ also stand for the longer waves that the mesh misses, so their shares, and those of the lowest frequencies, depend on the mesh.", "Tunnelling between branches is in the conductivity, and is left out of the shares of the heat and of the medians.", "The grains' walls are taken to scatter every phonon. The values by axis within one grain have the bulk crystal's tunnelling.", "Wavevectors q are in the reciprocal axes of the conventional cell.", "The values leave out spin–orbit coupling.", "The remaining notes are on the crystal's structure and ground state.", "In a wide-gap oxide of Ti, V, Nb, Ta, Mo or W, the gap in r²SCAN is typically 0 to 15% below the measured edge of absorption, by our tests."], "structure": {"cell": {"a": 5.32, "b": 5.721, "c": 5.48, "beta": 96.62}, "sites": [["La", "2e", 0, 0.2339, 0.25], ["Ta", "2f", 0.5, 0.6817, 0.25], ["O", "4g", 0.2599, 0.102, 0.6156], ["O", "4g", 0.28, 0.4375, 0.9941]], "relaxed_in": "r²SCAN", "starting_structure": "a calculated one from the Alexandria database"}, "values": {"conductivity_W_per_m_K": 6.1, "conductivity_by_axis_W_per_m_K": {"a": 6.5, "b": 4.9, "c": 6.7}, "principal_conductivities_W_per_m_K": [4.9, 6.2, 7.2], "isotopically_pure_conductivity_W_per_m_K": 6.1, "conductivity_in_100_nm_grains_W_per_m_K": 4.2, "conductivity_by_axis_within_one_100_nm_grain_W_per_m_K": {"a": 4.4, "b": 3.3, "c": 4.7}, "frequency_below_which_heat_is_carried_in_100_nm_grains_cm-1": {"50%": 82, "90%": 349}, "percent_of_heat_by_the_lowest_three_branches_in_100_nm_grains": 59, "lattice_thermal_diffusivity_mm2_per_s": 2.6, "isochoric_heat_capacity_MJ_per_m3_K": 2.34, "heat_carriers": {"median_free_path_nm": 31, "median_speed_km_per_s": 2.7, "median_lifetime_ps": 10, "percent_of_heat_capacity_that_carries_half_the_heat": 1.1}, "frequency_below_which_heat_is_carried_cm-1": {"50%": 61, "90%": 267}, "percent_of_heat_by_frequency_cm-1": {"0 to 50": 40, "50 to 100": 33, "100 to 150": 13, "150 to 200": 3, "200 to 250": 1, "250 to 300": 2, "300 to 350": 2, "350 to 400": 1, "400 to 450": 1, "over 450": 4}, "percent_of_heat_by_branch": {"1": 22, "2": 25, "3": 24, "4": 3, "5": 3, "6": 2, "7 to 36": 20}, "modes_that_carry_the_most_heat": [{"branch": 3, "at": "q = (1/9, 0, 0)", "equivalent_wavevectors": 2, "frequency_cm-1": 42, "speed_km_per_s": 5.9, "lifetime_ps": 54, "percent_of_heat": 4.2}, {"branch": 3, "at": "q = (0, 0, 1/9)", "equivalent_wavevectors": 2, "frequency_cm-1": 41, "speed_km_per_s": 5.9, "lifetime_ps": 38, "percent_of_heat": 2.8}, {"branch": 3, "at": "q = (0, 1/9, 0)", "equivalent_wavevectors": 2, "frequency_cm-1": 30, "speed_km_per_s": 4.6, "lifetime_ps": 46, "percent_of_heat": 2.0}, {"branch": 3, "at": "q = (0, 1/9, 1/9)", "equivalent_wavevectors": 4, "frequency_cm-1": 50, "speed_km_per_s": 5.2, "lifetime_ps": 19, "percent_of_heat": 1.9}, {"branch": 2, "at": "q = (0, 1/9, 0)", "equivalent_wavevectors": 2, "frequency_cm-1": 20, "speed_km_per_s": 3.1, "lifetime_ps": 98, "percent_of_heat": 1.9}, {"branch": 1, "at": "q = (1/9, 1/9, 0)", "equivalent_wavevectors": 4, "frequency_cm-1": 25, "speed_km_per_s": 2.7, "lifetime_ps": 57, "percent_of_heat": 1.6}, {"branch": 2, "at": "q = (0, 0, 1/9)", "equivalent_wavevectors": 2, "frequency_cm-1": 20, "speed_km_per_s": 2.9, "lifetime_ps": 74, "percent_of_heat": 1.4}, {"branch": 2, "at": "q = (1/9, 1/9, 0)", "equivalent_wavevectors": 4, "frequency_cm-1": 30, "speed_km_per_s": 3.0, "lifetime_ps": 40, "percent_of_heat": 1.4}], "heat_capacity_weighted_anharmonic_linewidth_percent_of_frequency": 1.9, "cubic_forces_at_classical_thermal_displacements_percent_of_harmonic": 14, "four_phonon_percent_of_heat_carrying_phonons_scattering": 4, "tunnelling_percent_of_conductivity": 5}, "ground_state": {"method": "r²SCAN", "program": "dft", "energy_above_hull_meV_per_atom": 0, "magnetic_order": "none"}, "notes_on_the_results": {"notes": ["The direction of the lowest principal value lies along b.", "The conductivity would be 4% higher without four-phonon scattering, and unchanged in the relaxation-time approximation.", "Our own correction for the longest sound waves, which phono3py's mesh samples poorly, gives 13% of the conductivity.", "Tunnelling isn't calculated again for the mean values without four-phonon scattering, with one isotope of each element and in grains, but is held at 0.28 W/(m K).", "By the fitted force constants, the lowest optical mode at Γ is 102 cm⁻¹, with 56% of its kinetic energy on Ta and 40% on La; and the lowest mode of the waves that double the cell, at q = (1/2, 1/2, 0), is 67 cm⁻¹, with 69% of its kinetic energy on Ta, 20% on La and 11% on O.", "A separate calculation of its harmonic spectrum, by frozen waves, found no imaginary mode at its own wavevectors."]}, "run_times": {"this_property": ["Drawing of randomly displaced supercells: 1 s on 4 vCPUs (Intel Xeon).", "r²SCAN single point, 76 runs: from 15 s (36 atoms, 6 k-points) to 42 s (60 atoms, 4 k-points) on 4 vCPUs (AMD EPYC), summing to 36 min.", "r²SCAN single point, 46 runs: from 9 s (48 atoms, 12 k-points) to 26 s (60 atoms, 6 k-points) on 16 vCPUs, summing to 11 min.", "r²SCAN DFPT permittivity and Born charges with their ground state (12 atoms, 60 k-points, further k-points of its own for the field's response): 8 s on 16 vCPUs (AMD EPYC).", "phono3py and FourPhonon, phonon Boltzmann transport with three-phonon scattering and randomly sampled four-phonon processes, after a fit of force constants to given forces (12 atoms, 729 three-phonon q-points): 6.5 min on 16 vCPUs (AMD EPYC).", "Together these used 7.0 vCPU-hours."]}}